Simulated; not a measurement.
{"formula": "Mg14ZnFeO16", "space_group": "Pmmm", "property": "orbital make-up of the electronic states", "method": {"name": "r²SCAN+U (U = 2.5 eV on Fe), with Löwdin's projections of the states", "program": "our DFT code", "known_error": "In our tests on eleven compounds of Cr to Ni, VASP's U, which acts on other orbitals than our DFT code's, gave the d states 1 to 9 points more of the valence edge, in one made the lowest empty state another band's, and moved the d states' centre up by up to 0.4 eV and the anion's p down by up to 0.6 in the five where those were compared, while another choice of orbitals often changes a share by 10 to 60% of itself."}, "notes": ["Our DFT code projects the states on free atoms' orbitals, made orthogonal by Löwdin's method, and our own script averages over energy, so counts and shares are approximate.", "A shell's centre is the mean energy of the middle 80% of its filled states, over all its element's atoms, and its marks are the means around their 10% and 90% points. Its count includes its share of the bonds, so a formally empty shell has one too.", "What a shell has below the lowest energy that is counted, as in the 2s bands of N, O and F, is left out, so its count can be short.", "In our tests against measurement (in arXiv:1505.05245 and arXiv:2007.11150), r²SCAN put the d states of Zn and Cd 1.6 to 3.2 eV too high.", "Energies are from the valence-band top, and states are counted down to −12 eV, or −17 for Zn 3d. A shell may have gaps between its marks, so its centre is a mean and needn't be a level. Weight in a distant band can pull a mark far out, and the centre too.", "The U lowers the filled states of the shell that it acts on and raises the empty ones, so these figures depend on its size.", "The shares of the highest filled and the lowest empty state are means over any states that are degenerate with them. Those within 0.3 eV can differ, since a flatter band nearby can outweigh that state.", "The rest of the states lies in shells that aren't named, such as most elements' outer s, or in no orbital, as between the atoms. At the lowest empty state it is so large that the named shells are a poor description. Most metals' empty p shells aren't projected on, so their neighbours' counts and shares take in part of that weight.", "The remaining notes are on the crystal's structure and ground state.", "In our tests on oxides, the gap in r²SCAN with a U missed measured ones by 0.5 eV on average, and was about as often too wide as too narrow.", "r²SCAN+U can choose the wrong magnetic order, or give one to a crystal that really has none."], "caution": "The crystal's structure or ground state is in some doubt; see the notes after the results.", "values": {"filled_shells": {"Zn 3d": {"electrons_per_atom": 9.9, "centre_eV": -5.83, "lower_mark_eV": -6.7, "upper_mark_eV": -3.5}, "Fe 3d": {"electrons_per_atom": 6.2, "centre_eV": -3.37, "lower_mark_eV": -6.2, "upper_mark_eV": -0.2}, "O 2p": {"electrons_per_atom": 5.5, "centre_eV": -3.83, "lower_mark_eV": -6.0, "upper_mark_eV": -2.4}}, "shares_within_0.3_eV_of_the_valence_band_top_percent": {"Fe 3d": 86, "O 2p": 12, "the rest": 1}, "shares_within_0.3_eV_of_the_conduction_band_bottom_percent": {"Fe 3d": 90, "O 2p": 4, "the rest": 6}, "shares_of_the_highest_filled_state_percent": {"Fe 3d": 86, "O 2p": 13, "the rest": 1}, "shares_of_the_lowest_empty_state_percent": {"O 2p": 2, "Fe 3d": 1, "the rest": 97}}, "structure": {"cell": {"a": 4.205, "b": 8.451, "c": 8.458}, "sites": [["Mg", "1a", 0, 0, 0], ["Mg", "1e", 0, 0.5, 0], ["Mg", "2o", 0.5, 0.2495, 0], ["Mg", "2p", 0.5, 0.2471, 0.5], ["Mg", "2s", 0.5, 0, 0.2496], ["Mg", "2t", 0.5, 0.5, 0.2474], ["Mg", "4u", 0, 0.2499, 0.25], ["Zn", "1c", 0, 0, 0.5], ["Fe", "1g", 0, 0.5, 0.5], ["O", "1b", 0.5, 0, 0], ["O", "1d", 0.5, 0, 0.5], ["O", "1f", 0.5, 0.5, 0], ["O", "1h", 0.5, 0.5, 0.5], ["O", "2m", 0, 0.2496, 0], ["O", "2n", 0, 0.2462, 0.5], ["O", "2q", 0, 0, 0.2456], ["O", "2r", 0, 0.5, 0.2438], ["O", "4v", 0.5, 0.2503, 0.251]], "relaxed_in": "r²SCAN+U (U = 2.5 eV on Fe)", "starting_structure": "a calculated one from the Materials Project"}, "ground_state": {"method": "r²SCAN+U", "program": "our DFT code", "energy_above_hull_meV_per_atom": 10, "magnetic_order": "antiferromagnetic"}, "notes_on_the_results": {"notes": ["The remaining notes are on the crystal's structure and ground state.", "The lowest calculated mixture of competing phases rests on the fitted energy of Fe, with which that metal's compounds are usually off by 0.1 eV for each of its atoms, and seldom by over 0.3. Alloys and other metal-rich compounds of Fe are left out in r²SCAN+U, and one of them might lower the mixture.", "The electrons with a U may settle in several states, and the search for others didn't end, so a lower one may have been missed."]}, "run_times": {"this_property": ["Our DFT code, r²SCAN+U single point with density of states (64 atoms, 3×3×3 k-mesh, 7×7×7 k-mesh for the density of states, spin-polarised): 6.4 min on 16 vCPUs (AMD EPYC)."]}}